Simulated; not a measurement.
{"formula": "BiCu2O2(AsO4)", "space_group": "Pnma", "property": "band gap and magnetic moments under pressure", "method": {"name": "r²SCAN, from cells of slightly less and more volume with the shape and atoms relaxed, at 0 K", "program": "dft", "known_error": "In our tests of r²SCAN on nine mostly stiff crystals without moments, the gap's dE/d ln V was on average 1.0 eV from the measured one and its dE/dP 7 meV per GPa, though a soft crystal's error per GPa can be many times that, and those tests say nothing of a magnet's slopes."}, "notes": ["The slopes leave out spin–orbit coupling, which can change them.", "The remaining notes are on the crystal's structure and ground state.", "r²SCAN binds monovalent Cu in oxides too weakly against divalent Cu and the metal, by about 0.1 eV for each Cu atom in our test against measurement. So it makes Cu₂O unstable against CuO and Cu, though the real one is stable.", "r²SCAN can choose the wrong magnetic order, or give one to a crystal that really has none."], "caution": "Some of these results are doubtful; see the notes after them.", "structure": {"cell": {"a": 12.181, "b": 5.248, "c": 7.774}, "sites": [["Bi", "4c", 0.0572, 0.25, 0.148], ["Cu", "4c", 0.1328, 0.25, 0.7252], ["Cu", "4c", 0.3034, 0.25, 0.4589], ["As", "4c", 0.3732, 0.25, 0.9828], ["O", "4c", 0.3775, 0.25, 0.7681], ["O", "4c", 0.4979, 0.25, 0.0714], ["O", "8d", 0.0894, 0.502, 0.8921], ["O", "8d", 0.2001, 0.0064, 0.5617]], "relaxed_in": "r²SCAN", "starting_structure": "a calculated one from the Materials Project"}, "values": {"gap_slope_with_pressure_meV_per_GPa": 9.1, "gap_slope_with_log_volume_eV": -0.66, "least_direct_gap_slope_with_log_volume_eV": -0.64, "log_moment_slope_with_log_volume": -0.04, "hydrostatic_bulk_modulus_GPa": 72.8}, "ground_state": {"method": "r²SCAN", "program": "dft", "energy_above_hull_meV_per_atom": 18, "band_gap_eV": 1.29, "band_gap_with_spin_orbit_eV": 1.27, "magnetic_order": "antiferromagnetic"}, "notes_on_the_results": {"notes": ["With 2% less and more volume (steps of 0.02 in ln V), and the shape and atoms relaxed, in the same magnetic order, the pressure changes by +1.54 and −1.37 GPa, which is a bulk modulus of 72.8 GPa. Each 1% of volume changes a by 0.35%, b by 0.09% and c by 0.56%.", "The r²SCAN gap changes by +15 meV when squeezed and by −11 meV when stretched, so dE/d ln V is −0.66 eV and dE/dP is 9.1 meV per GPa.", "The gap stays direct, so the least direct gap has nearly the same slope.", "The integral of the spin density's size, which is 0.18 μB per atom, changes by +0.09% when squeezed and by −0.08% when stretched, so d ln m/d ln V is −0.04.", "A slope of under 1 eV in the volume is within the method's error, so even its sign is unsure.", "The remaining notes are on the crystal's structure and ground state.", "In its magnetic order, a distortion shifts atoms by up to 0.02 Å, which is averaged out in the structure that is given.", "Without a U, the gap in r²SCAN of a compound with moments on an open d shell can be several times too narrow."]}, "run_times": {"this_property": ["r²SCAN relaxation in a fixed cell, 7 runs (80 atoms, 48 k-points, spin-polarised): from 4.2 min (4 steps) to 8.6 min (6 steps) on 16 vCPUs (AMD EPYC), summing to 45 min.", "r²SCAN single point with band energies, 3 runs (80 atoms, 48 k-points, spin-polarised): from 1.9 min (bands at 22 k-points) to 3.9 min (bands at 66 k-points) on 16 vCPUs (AMD EPYC), summing to 9.2 min.", "Together these used 14 vCPU-hours."]}}